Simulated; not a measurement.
{"formula": "CsIn2Bi2", "space_group": "I4/mmm", "property": "electric field gradients and quadrupole couplings", "method": {"name": "r²SCAN+rVV10", "program": "dft", "known_error": "In our tests on 74 crystals, 83 quadrupole couplings of various elements lay typically 10% from the measured ones, and within 25% four times in five, though small ones can be far off."}, "notes": ["The gradients are for atoms at rest. Vzz is the tensor's principal value of largest size. A coupling is the size of eQVzz/h, for the isotope's tabulated quadrupole moment Q (Stone, IAEA, INDC(NDS)-0833, 2021, and for Bi arXiv:2503.19488). The gradients are calculated with harder PAW data than usual, which can change the gradients at elements other than Bi by about a tenth.", "Spin–orbit coupling is left out, which can move the gradients at and beside In and Bi. In our tests it moved some heavy elements' by next to nothing, and Bi's in Bi₂Se₃ by over half."], "caution": "Some of these results are doubtful; see the notes after them.", "structure": {"cell": {"a": 5.036, "c": 14.981}, "sites": [["Cs", "2a", 0, 0, 0], ["In", "4d", 0, 0.5, 0.25], ["Bi", "4e", 0, 0, 0.3657]], "relaxed_in": "r²SCAN+rVV10", "starting_structure": "a calculated one from the Alexandria database"}, "values": {"sites": {"Cs": {"Vzz_1e21_V_per_m2": 0.04, "asymmetry": 0.0, "isotope": "133Cs", "quadrupole_coupling_size_MHz": 0.0034, "highest_NQR_line_MHz": 0.0007}, "In": {"Vzz_1e21_V_per_m2": -2.85, "asymmetry": 0.0, "isotope": "115In", "quadrupole_coupling_size_MHz": 53.2, "highest_NQR_line_MHz": 8.86}, "Bi": {"Vzz_1e21_V_per_m2": -5.2, "asymmetry": 0.0, "Vzz_axis": "along c", "isotope": "209Bi", "quadrupole_coupling_size_MHz": 53.1, "highest_NQR_line_MHz": 8.85}}}, "ground_state": {"method": "r²SCAN+rVV10", "program": "dft", "energy_above_hull_meV_per_atom": 0, "magnetic_order": "none"}, "notes_on_the_results": {"notes": ["At Bi, a coarser mesh of k-points changes the gradient by 8%.", "By Löwdin's projections, Bi's p orbital along the axis of Vzz holds 1.17 electrons, and the two across it 1.11 each on average. These counts move charge from anions to cations, so they compare only between sites with like neighbours, and to about 0.03 electron. In our tests an imbalance of under 0.2 electron followed the gradient poorly.", "At Cs and In, a coarser mesh of k-points may change the gradient by up to a quarter, or by 0.04 × 10²¹ V/m² where it is small."]}, "run_times": {"this_property": ["r²SCAN+rVV10 single point with electric field gradients (5 atoms, 2,048 k-points, 800 eV cutoff): 21 s on 16 vCPUs (AMD EPYC).", "r²SCAN+rVV10 single point with electric field gradients (5 atoms, 972 k-points, 800 eV cutoff): 52 s on 4 vCPUs (Intel Xeon).", "r²SCAN+rVV10 single point (5 atoms, 512 k-points): 18 s on 4 vCPUs (Intel Xeon).", "Together these used 10 vCPU-minutes."]}}